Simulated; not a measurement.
{"formula": "Sc4CS3", "space_group": "I4/mmm", "property": "relaxed structure and formation energy", "method": {"name": "r²SCAN", "program": "dft", "known_error": "On compounds other than oxides and halides in our tests, it missed measured formation enthalpies by 0.06 eV per atom and volumes by 1.6% on average. Its competing phases and elements may have used any of our builds. Put on one zero, their energies agreed within 0.13 meV per atom in nine of ten, but about one magnetic run in fifty ended in another state."}, "notes": ["A learned potential took the relaxation's first steps, and DFT finished it. No distortion of lower symmetry was looked for, except any that an order of spins or orbitals brings, so the crystal may be unstable against one.", "The hull is built from a list of measured and predicted phases of these elements, in the same method. Most of those were relaxed by a learned potential and then loosely by DFT, which in a few left the potential's cell as it was.", "In our tests the cohesive energies of 22 transition metals missed by 0.4 eV per atom on average, and a compound carries its elements' errors in proportion.", "The states at the Fermi level are averaged over about 0.1 eV.", "A label such as Sc1 counts that element's sites, in the structure's order.", "The formation energy is relative to hcp Sc (ferromagnetic in r²SCAN, unlike the real metal; the moments lower that metal by about 40 meV per Sc atom), graphite and orthorhombic S₈."], "values": {"formation_energy_eV_per_atom": -1.794, "energy_above_hull_meV_per_atom": 75, "cohesive_energy_eV_per_atom": 5.87, "band_gap_eV": 0.0, "states_at_fermi_level_per_eV_per_atom": 0.36, "unenhanced_sommerfeld_coefficient_mJ_per_K2_per_mol_of_atoms": 0.85, "density_g_per_cm3": 3.6, "volume_Å3_per_atom": 16.62, "magnetic_order": "none", "dimensions_of_bonding": 3, "is_polar": false, "nearest_neighbours_Å": {"Sc–C": 2.22, "Sc–S": 2.55}, "neighbours": {"Sc1": "2 C at 2.55 Å, 4 S (2 at 2.55 and 2 at 2.56 Å) and 8 Sc (4 at 3.38 and 4 at 3.60 Å) [ScC₂S₄ octahedron]", "Sc2": "1 C at 2.22 Å, 5 S (4 at 2.57 and 1 at 2.90 Å) and 8 Sc (4 at 3.38 and 4 at 3.66 Å) [ScCS₅ octahedron, uneven bonds, angles 82 to 98°]", "C": "6 Sc (2 at 2.22 and 4 at 2.55 Å, the nearest two 180° apart)", "S1": "6 Sc (4 at 2.55 and 2 at 2.90 Å)", "S2": "6 Sc (2 at 2.56 and 4 at 2.57 Å)"}, "lowest_mixture_of_other_formulas": [{"formula": "Sc6CS5", "space_group": "C2/m", "share_of_atoms": 0.5, "formation_energy_eV_per_atom": -1.96, "structure_is_from": "Alexandria"}, {"formula": "Sc3CS2", "space_group": "C2/m", "share_of_atoms": 0.5, "formation_energy_eV_per_atom": -1.777, "structure_is_by_analogy": true}], "energy_above_that_mixture_meV_per_atom": 75}, "structure": {"cell": {"a": 5.092, "c": 10.253}, "sites": [["Sc", "4c", 0, 0.5, 0], ["Sc", "4e", 0, 0, 0.2169], ["C", "2a", 0, 0, 0], ["S", "2b", 0, 0, 0.5], ["S", "4d", 0, 0.5, 0.25]], "relaxed_in": "r²SCAN", "before_relaxation": {"source": "a calculated one, made by putting other elements into a structure from the Materials Project or the Crystallography Open Database and relaxing it with the learned potential PET-OMat", "space_group": "I4/mmm", "cell": {"a": 5.1, "c": 10.295}, "sites": [["Sc", "4c", 0, 0.5, 0], ["Sc", "4e", 0, 0, 0.2159], ["C", "2a", 0, 0, 0], ["S", "2b", 0, 0, 0.5], ["S", "4d", 0, 0.5, 0.25]]}}, "notes_on_the_results": {"notes": ["Through its 2 C and 4 S, Sc1 shares edges with 12 Sc, and corners with 6 Sc (Sc–S/C–Sc 180°). Through its 1 C and 5 S, Sc2 shares edges with 12 Sc, and corners with 6 Sc (Sc–C/S–Sc 165 to 180°).", "Another structure of this formula, one from Alexandria in space group Cmmm, lies 65 meV per atom below the crystal. That structure has a formation energy of −1.859 eV per atom and 16.5 Å³ per atom, and is listed with 8 atoms in its primitive cell. On its own mesh of k-points, that structure's gap is zero in r²SCAN.", "No lower state came from starting with parallel spins."]}, "run_times": {"relaxation_and_ground_state": ["The learned potential PET-MAD, first guess at the structure, which DFT may not use (8 atoms): 14 s on 4 vCPUs (AMD EPYC).", "r²SCAN single point, 5 runs (8 atoms): from 6 s (245 k-points, light settings) to 12 s (800 k-points) on 4 vCPUs (AMD EPYC), summing to 44 s.", "r²SCAN relaxation (8 atoms, 288 k-points, 5 steps): 11 s on 4 vCPUs (AMD EPYC).", "r²SCAN relaxation (8 atoms, 800 k-points, 4 steps): 8 s on 16 vCPUs (AMD EPYC).", "r²SCAN single point with band energies (8 atoms, 400 k-points, bands at 153 k-points): 13 s on 4 vCPUs (AMD EPYC).", "Together these used 7.6 vCPU-minutes."]}}